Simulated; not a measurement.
{"formula": "AlPO4", "space_group": "P6_222", "property": "vacancy", "of": {"defect": "Al vacancy", "charge": 0}, "method": {"name": "r²SCAN supercell, relaxed in a fixed cell", "program": "dft", "known_error": "In 25 pure metals the vacancy's energy was 0.3 eV from the measured one on average and up to 1.1 eV off, and five vacancies other than O's in compounds with a gap were 0.2 to 1.1 eV too low; no alloy or metallic compound was checked, and of magnetic compounds only two oxides, whose O vacancies were 0.3 and 0.9 eV too high."}, "notes": ["Only the neutral defect was calculated, though in a crystal with a gap a charged one may cost less.", "The remaining notes are on the crystal's structure and ground state.", "A real form can lie above another if it is made at high pressure or temperature. DFT can also misrank two forms, as r²SCAN puts rutile above anatase, and hcp Co above bcc.", "The gap in r²SCAN is typically 20 to 30% too narrow, by our tests."], "caution": "The crystal's structure or ground state is in some doubt; see the notes after the results.", "values": {"formation_energy_with_its_atom_put_in_its_element_eV": null, "element_as": null, "change_of_net_moment_muB": null}, "structure": {"cell": {"a": 5.122, "c": 11.27}, "sites": [["Al", "3c", 0.5, 0, 0], ["P", "3d", 0.5, 0, 0.5], ["O", "12k", 0.1939, 0.4203, 0.2441]], "relaxed_in": "r²SCAN", "starting_structure": "a measured one from the Crystallography Open Database"}, "ground_state": {"method": "r²SCAN", "program": "dft", "energy_above_hull_meV_per_atom": 14, "magnetic_order": "none"}, "notes_on_the_results": {"notes": ["Its energy isn't settled. Of the 31 atoms over 5.0 Å away, it moves 2 by more than the 0.5 Å that is allowed. The largest such move is O's 0.52 Å, so the supercell may be too small for it, or the crystal unstable. In a supercell of 72 atoms that repeats every 10.2 Å, the calculation gave 14.28 eV for the vacancy, against fcc Al (space group Fm-3m). The vacancy is set against the supercell relaxed without it, which lies 0.11 eV under the undistorted crystal. The cell's net moment changed by 1.00 μB. A lone vacancy's energy in this crystal may be very different, so nothing here counts as a value. A learned potential (PET-OMat) finds the crystal itself ready to distort, as DFT does, so DFT started from the undistorted crystal. There was no general search for other minima, and one may be lower. Three further starting structures for DFT had a new bond between two of the vacancy's anions. One of those gave the lowest form. Its lead over the other forms may include the crystal's own gain.", "The remaining notes are on the crystal's structure and ground state.", "Its volume ends 5% larger than in the measured structure from which it began, which is beyond the usual error.", "The crystal lies 14 meV per atom above another structure of this formula, a measured one (COD 9010367) in space group P3_121."]}, "run_times": {"this_property": ["The learned potential PET-OMat, relaxations of a supercell with a vacancy (71 atoms, 1 defect position): 1.9 min on 16 vCPUs (Intel Xeon).", "r²SCAN relaxation in a fixed cell, 9 runs (2×2×2 k-mesh): from 39 s (71 atoms, 10 steps) to 93 s (71 atoms, spin-polarised, 11 steps) on 16 vCPUs (AMD EPYC), summing to 8.8 min.", "r²SCAN single point, 14 runs: from 21 s (71 atoms, 2×2×2 k-mesh, spin-polarised) to 56 s (71 atoms, 3×3×3 k-mesh, spin-polarised) on 16 vCPUs (AMD EPYC), summing to 8.0 min.", "r²SCAN single point, 2 runs (18 atoms): 10 s (32 k-points) and 12 s (108 k-points) on 4 vCPUs (AMD EPYC).", "Together these used 5.0 vCPU-hours.", "Its runs, timed or not, include those on the perfect crystal, but not any shared ones behind its element's energy."]}}